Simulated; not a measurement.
{"formula": "Tl9GdTe6", "space_group": "I4/m", "property": "effective masses", "method": {"name": "r²SCAN+rVV10 without spin–orbit coupling or phonons, as the bare bands' conductivity masses, averaged over each edge's carriers at 300 K", "program": "The DFT code and BoltzTraP2 26.3.1", "known_error": "We have no test on magnets, whose masses depend strongly on the functional."}, "notes": ["A carrier's mass is the harmonic mean over directions.", "The distance to the next band is the least at one k-point, among the states within 0.1 eV of the edge.", "A density-of-states mass is that of one band with both spins which would hold as many carriers.", "Spin–orbit coupling on its heavy atoms can change the masses markedly.", "The moments are held in their order, which a real crystal may have lost at 300 K. Another order, even of nearly the same energy, can halve or double a heavy mass.", "Coordinates of k are in the reciprocal axes of the conventional cell.", "The remaining notes are on the crystal's structure and ground state.", "Without spin–orbit coupling, a narrow gap in r²SCAN+rVV10 of a compound of Sb, Te, Hg or Tl can be too wide as well as too narrow.", "With spin–orbit coupling a gap in r²SCAN+rVV10 is usually too narrow, so it needn't be nearer the real one than the gap without.", "r²SCAN+rVV10 can choose the wrong magnetic order, or give one to a crystal that really has none."], "caution": "The crystal's structure or ground state is in some doubt; see the notes after the results.", "values": {"electron_mass_mₑ": 0.21, "electron_masses_by_direction_mₑ": {"in the ab plane": 0.28, "along c": 0.15}, "electron_density_of_states_mass_mₑ": 0.35, "effective_density_of_conduction_states_at_300_K_per_cm3": 5.3e+18, "conduction_bottom_at": "near k = (0, 0, 0.38)", "distance_to_the_next_conduction_band_of_its_spin_eV": 0.46, "distance_to_the_conduction_bottom_of_the_other_spin_eV": 0.0, "hole_mass_mₑ": 0.37, "hole_masses_by_direction_mₑ": {"in the ab plane": 0.4, "along c": 0.32}, "hole_density_of_states_mass_mₑ": 0.3, "effective_density_of_valence_states_at_300_K_per_cm3": 4.2e+18, "valence_top_at": "Γ", "distance_to_the_next_valence_band_of_its_spin_eV": 0.6, "distance_to_the_valence_top_of_the_other_spin_eV": 0.02}, "structure": {"cell": {"a": 8.886, "c": 13.161}, "sites": [["Tl", "2a", 0, 0, 0], ["Tl", "16i", 0.1392, 0.3456, 0.1602], ["Gd", "2b", 0, 0, 0.5], ["Te", "4e", 0, 0, 0.264], ["Te", "8h", 0.1762, 0.6502, 0]], "relaxed_in": "r²SCAN+rVV10", "starting_structure": "a calculated one from the Materials Project"}, "ground_state": {"method": "r²SCAN+rVV10", "program": "dft", "energy_above_hull_meV_per_atom": 0, "magnetic_order": "ferromagnetic", "kind_of_order_is_decided_in_this_method": false}, "notes_on_the_results": {"notes": ["The remaining notes are on the crystal's structure and ground state.", "The magnetic order is undecided, since the lowest states are too close to rank with confidence. The spins lie 8.9 Å or more apart and hardly couple, so they would be paramagnetic at all but the lowest temperatures."]}, "run_times": {"this_property": ["r²SCAN+rVV10 single point with band energies, 7 runs (16 atoms, 128 k-points, spin-polarised): from 20 s (bands at 1 k-point) to 93 s (bands at 320 k-points) on 16 vCPUs (AMD EPYC), summing to 7.5 min.", "BoltzTraP2, band interpolation and Boltzmann transport (16 atoms, 8 bands, 655 irreducible k-points): 17 s on 4 vCPUs (AMD EPYC).", "Together these used 2.0 vCPU-hours."]}}